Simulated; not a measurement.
{"formula": "Sr2MgPd3Zn4", "space_group": "P-4m2", "property": "electric field gradients and quadrupole couplings", "method": {"name": "r²SCAN", "program": "our DFT code", "known_error": "In our tests on 74 crystals, 83 quadrupole couplings of various elements lay typically 10% from the measured ones, and within 25% four times in five, though small ones can be far off."}, "notes": ["The gradients are for atoms at rest. Vzz is the tensor's principal value of largest size. A coupling is the size of eQVzz/h, for the isotope's tabulated quadrupole moment Q (Stone, IAEA, INDC(NDS)-0833, 2021). A site's number counts its element's sites in the structure's order."], "caution": "Some of these results are doubtful; see the notes after them.", "values": {"sites": {"Sr": {"Vzz_1e21_V_per_m2": 2.53, "asymmetry": 0.21, "isotope": "87Sr", "quadrupole_coupling_size_MHz": 18.6, "highest_NQR_line_MHz": 3.09}, "Mg": {"Vzz_1e21_V_per_m2": 0.23, "asymmetry": 0.0, "isotope": "25Mg", "quadrupole_coupling_size_MHz": 1.11, "highest_NQR_line_MHz": 0.332}, "Pd1": {"Vzz_1e21_V_per_m2": null}, "Pd2": {"Vzz_1e21_V_per_m2": -5.73, "asymmetry": 0.08, "isotope": "105Pd", "quadrupole_coupling_size_MHz": 91.4, "highest_NQR_line_MHz": 27.4}, "Zn1": {"Vzz_1e21_V_per_m2": 0.99, "asymmetry": 0.0, "Vzz_axis": "along c", "isotope": "67Zn", "quadrupole_coupling_size_MHz": 2.92, "highest_NQR_line_MHz": 0.876}, "Zn2": {"Vzz_1e21_V_per_m2": 1.41, "asymmetry": 0.0, "Vzz_axis": "along c", "isotope": "67Zn", "quadrupole_coupling_size_MHz": 4.16, "highest_NQR_line_MHz": 1.25}, "Zn3": {"Vzz_1e21_V_per_m2": -4.58, "asymmetry": 0.73, "Vzz_axis": "along c (towards a neighbouring Pd)", "isotope": "67Zn", "quadrupole_coupling_size_MHz": 13.5, "highest_NQR_line_MHz": 3.74}}}, "structure": {"cell": {"a": 4.262, "c": 11.233}, "sites": [["Sr", "2g", 0, 0.5, 0.264], ["Mg", "1a", 0, 0, 0], ["Pd", "1b", 0.5, 0.5, 0], ["Pd", "2g", 0, 0.5, 0.6276], ["Zn", "1c", 0.5, 0.5, 0.5], ["Zn", "1d", 0, 0, 0.5], ["Zn", "2g", 0, 0.5, 0.856]], "relaxed_in": "r²SCAN", "starting_structure": "a calculated one from the Alexandria database"}, "ground_state": {"method": "r²SCAN", "program": "our DFT code", "energy_above_hull_meV_per_atom": 56, "magnetic_order": "none"}, "notes_on_the_results": {"notes": ["In 10²¹ V/m², Vzz comes out as −0.25 (asymmetry 0.00) at Pd1. That isn't given as a value, since it changes much with the k-points.", "At Zn1, a coarser mesh of k-points changes the gradient by 8%.", "The gradient at Pd2 is what is left of large parts that cancel. In our repeats of gradients over 0.3 × 10²¹ V/m² that passed our other checks, our DFT code's and VASP's sizes differed by over a quarter at 3 of 36 sites of Pd and 12 of 55 of Pt.", "At Sr, Mg and Pd2, a coarser mesh of k-points may change the gradient by up to a quarter, or by 0.04 × 10²¹ V/m² where it is small."]}, "run_times": {"this_property": ["Our DFT code, r²SCAN single point with electric field gradients, 2 runs (10 atoms): 17 s (968 k-points) and 31 s (1,960 k-points) on 16 vCPUs (AMD EPYC)."]}}